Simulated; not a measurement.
{"formula": "CaZn2P2", "space_group": "P-3m1", "property": "Seebeck coefficient against doping and temperature", "of": {"carriers": "electrons"}, "method": {"name": "Boltzmann equation at a constant relaxation time, on HSE06's bands with spin–orbit coupling, as our own script fitted them to its levels and r²SCAN's", "program": "The DFT code and BoltzTraP2 26.3.1"}, "notes": ["BoltzTraP2 interpolated the bands from 648 k-points that symmetry leaves distinct, and misses further points near the edges by about 1 meV.", "Each mass is that of one parabolic band with as many electrons and the same conductivity or Seebeck coefficient.", "The values without an axis are for grains of all orientations side by side.", "While one sign of carrier conducts, the coefficient depends on how the relaxation time changes with energy, and not on its length. The second set of values has scattering in proportion to the density of states, which in doped crystals missed measurements by more, nearly always falling short, and sometimes had the wrong sign.", "The highest power factor is sought among the dopings of 10¹⁷ to 10²¹ per cm³ that give the coefficient the carriers' own sign, and leave the Fermi level within 0.5 eV of the gap.", "Doping only moves the Fermi level in the static crystal's bands, which is crude at 10²¹ per cm³. Phonon drag and polarons are left out, and whether the crystal can be so doped or so heated isn't calculated.", "The remaining notes are on the crystal's structure and ground state.", "The gap in r²SCAN is typically 20 to 30% too narrow, by our tests."], "caution": "Some of these results are doubtful; see the notes after them.", "structure": {"cell": {"a": 4.013, "c": 6.812}, "sites": [["Ca", "1a", 0, 0, 0], ["Zn", "2d", "1/3", "2/3", 0.3668], ["P", "2d", "1/3", "2/3", 0.7367]], "relaxed_in": "r²SCAN", "starting_structure": "a measured one from the Crystallography Open Database"}, "values": {"net_doping_per_cm3": [1e+18, 1e+19, 1e+20, 1e+21], "seebeck_coefficient_microvolt_per_K": {"300 K": [-516, -320, -141, -39], "600 K": [-610, -412, -222, -76], "900 K": [-665, -467, -273, -108]}, "seebeck_coefficient_with_scattering_by_density_of_states_microvolt_per_K": {"300 K": [-464, -269, -101, -18], "600 K": [-555, -358, -171, -41], "900 K": [-608, -410, -218, -65]}, "seebeck_coefficient_by_axis_microvolt_per_K": {"a": {"300 K": [-517, -320, -142, -40], "600 K": [-611, -413, -223, -77], "900 K": [-667, -469, -275, -110]}, "c": {"300 K": [-509, -312, -133, -31], "600 K": [-595, -397, -206, -52], "900 K": [-641, -444, -249, -72]}}, "conductivity_over_relaxation_time_1e18_per_ohm_m_s": {"300 K": [0.086, 0.86, 8.4, 74], "600 K": [0.082, 0.82, 8.1, 72], "900 K": [0.078, 0.78, 7.7, 70]}, "conductivity_over_relaxation_time_by_axis_1e18_per_ohm_m_s": {"a": {"300 K": [0.12, 1.2, 12, 100], "600 K": [0.11, 1.1, 11, 100], "900 K": [0.11, 1.1, 11, 99]}, "c": {"300 K": [0.02, 0.2, 1.9, 13], "600 K": [0.018, 0.18, 1.7, 12], "900 K": [0.015, 0.15, 1.5, 11]}}, "undoped_seebeck_coefficient_microvolt_per_K": {"900 K": -155}, "undoped_seebeck_coefficient_with_scattering_by_density_of_states_microvolt_per_K": {"900 K": 166}, "undoped_seebeck_coefficient_by_axis_microvolt_per_K": {"a": {"900 K": -286}, "c": {"900 K": 552}}, "undoped_conductivity_over_relaxation_time_1e18_per_ohm_m_s": {"900 K": 0.001}, "undoped_conductivity_over_relaxation_time_by_axis_1e18_per_ohm_m_s": {"a": {"900 K": 0.0013}, "c": {"900 K": 0.00048}}, "undoped_carriers_of_each_sign_per_cm3": {"900 K": 7400000000000000.0}, "fermi_level_above_the_conduction_band_bottom_eV": {"300 K": [-0.09, -0.03, 0.05, 0.27], "600 K": [-0.24, -0.12, 0.02, 0.26], "900 K": [-0.41, -0.23, -0.03, 0.25]}, "conductivity_mass_in_electron_masses": {"300 K": [0.33, 0.33, 0.33, 0.38], "600 K": [0.34, 0.34, 0.35, 0.39], "900 K": [0.36, 0.36, 0.36, 0.4]}, "seebeck_mass_in_electron_masses": {"300 K": [1.2, 1.2, 1.2, 1.3], "600 K": [1.2, 1.2, 1.2, 1.3], "900 K": [1.3, 1.3, 1.3, 1.3]}, "highest_power_factor_over_relaxation_time_1e10_W_per_m_K2_s": {"300 K": 17, "600 K": 48, "900 K": 85}, "doping_at_that_power_factor_per_cm3": {"300 K": 1e+20, "600 K": 4e+20, "900 K": 6e+20}, "seebeck_coefficient_at_that_power_factor_microvolt_per_K": {"300 K": -126, "600 K": -129, "900 K": -141}, "gap_of_these_bands_eV": 1.51}, "ground_state": {"method": "r²SCAN", "program": "dft", "energy_above_hull_meV_per_atom": 0, "magnetic_order": "none"}, "notes_on_the_results": {"notes": ["The bands are r²SCAN's, corrected by a fit to HSE06's own levels at 60 k-points. Near the edges the fit misses a point that is left out of it by about 5 meV, on average.", "The bands have a gap of 1.51 eV, against a gap of 1.10 eV in r²SCAN with spin–orbit coupling.", "Within 0.3 eV of their bottom, the conduction bands have minima at M (3 valleys). Valleys with a barrier of under 15 meV between them count as one.", "The undoped values hang on the gap, and the coefficient above all on the assumption that electrons and holes have the same relaxation time. At 900 K the two sets disagree even in its sign, so the bands alone don't settle it. At 900 K they hold only for a perfect crystal, since a real one's defects can outnumber so few carriers. At 300 and 600 K the gap is too wide for the sums to give them."], "on_the_method": {"known_error": "In our only tests with gaps over 1 eV in r²SCAN, on three oxides and TiCoSb, whose gaps reach 2.2 eV, it fell short of all 14 measured coefficients, typically by a third."}}, "run_times": {"this_property": ["r²SCAN+SOC single point with band energies, 5 runs (5 atoms, 144 k-points): from 8 s (bands at 4 k-points) to 17 s (bands at 54 k-points) on 4 vCPUs (AMD EPYC), summing to 55 s.", "r²SCAN+SOC single point with band energies, 3 runs (5 atoms, 144 k-points): from 14 s (bands at 186 k-points) to 21 s (bands at 191 k-points) on 16 vCPUs (AMD EPYC), summing to 53 s.", "Gaussian-process model of a hybrid's correction to the bands, 3 runs: 1 to 2 s each on 4 vCPUs (AMD EPYC), summing to 4 s.", "HSE06+SOC single point with band energies, 2 runs (5 atoms, 75 k-points, light settings): 38 s (bands at 20 k-points) and 49 s (bands at 28 k-points) on 16 vCPUs (AMD EPYC).", "BoltzTraP2, band interpolation and Boltzmann transport (5 atoms, 6 bands, 648 irreducible k-points): 29 s on 4 vCPUs (AMD EPYC).", "BoltzTraP2, band interpolation and search for valleys (5 atoms, 6 bands, 648 irreducible k-points): 27 s on 4 vCPUs (AMD EPYC).", "Together these used 45 vCPU-minutes."]}}